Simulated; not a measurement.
{"formula": "La5Si2Bi2", "space_group": "Cmce", "property": "surface energy and work function", "of": {"face": "(1 1 0)", "terminations": ["La, with La at 0.36 Å and Si at 0.80 Å beneath it as cut", "La, with Si at 0.44 Å beneath it as cut"]}, "method": {"name": "r²SCAN+rVV10 on a slab", "program": "dft", "known_error": "In our r²SCAN tests on four faces of Fe and Ni, work functions were 0.25 to 1.0 eV too low, and Fe's mean surface energy matched measurement; other magnets' are untested."}, "notes": ["The slab was started in the crystal's magnetic order, and no other was tried at the face.", "The surface stress is rough: in our test on one face of a metal, it went from 0.8 to 1.9 N/m with the mesh and the thickness.", "The moments are sizes, for each element's outermost atoms, however deep those lie. Each is within a sphere whose radius is about 0.4 of its atom's shortest bond, so a change in that bond at the face changes the value by that alone.", "The cut breaks 9.3 La–Bi (3.33 to 3.39 Å), 8.0 La–La (3.69 to 4.11 Å), 8.0 La–Si (3.20 to 3.38 Å) and 1.3 Si–Si (2.54 Å) bonds per nm², for the two new faces together.", "The slab's two sides differ, so its energy and stress are their means, and any pair of numbers is in the order of the terminations.", "The slab is bare and stoichiometric. A learned potential (PET-OMat) chose its cut and starting positions, from which r²SCAN+rVV10 relaxed it, with its middle held. A reconstruction may have been missed, and no other thickness was tried.", "The values leave out spin–orbit coupling.", "The remaining notes are on the crystal's structure and ground state.", "r²SCAN+rVV10 can give a metal moments that are too large, or that the real one lacks, and can choose the wrong order."], "structure": {"cell": {"a": 16.149, "b": 8.296, "c": 8.312}, "sites": [["La", "4a", 0, 0, 0], ["La", "16g", 0.1284, 0.177, 0.3236], ["Si", "8f", 0, 0.1084, 0.608], ["Bi", "8d", 0.2098, 0, 0]], "relaxed_in": "r²SCAN+rVV10", "starting_structure": "a calculated one from the Alexandria database", "slab": {"atoms": 36, "thickness_A": 14.8, "surface_cell": {"a": 8.31, "b": 9.08, "gamma": 90.0}}}, "values": {"mean_surface_energy_J_per_m2": 1.03, "work_function_eV": [2.72, 3.08], "mean_tensile_surface_stress_averaged_over_directions_N_per_m": 1.1, "outer_atoms_move_out_from_slab_middle_A": [{"La": -0.02}, {"La": -0.29}], "moment_within_spheres_of_topmost_atoms_μB": [{"La": 0.36}, {"La": 0.04}], "their_moment_within_spheres_in_the_crystal_μB": [{"La": 0.46}, {"La": 0.15}]}, "ground_state": {"method": "r²SCAN+rVV10", "program": "dft", "energy_above_hull_meV_per_atom": 16, "magnetic_order": "ferromagnetic"}, "notes_on_the_results": {"notes": ["Another cut of this face gives 1.03 J/m²."]}, "run_times": {"this_property": ["The learned potential PET-OMat, first guess at the structure, which DFT may not use (18 atoms): 11 s on 4 vCPUs (AMD EPYC).", "The learned potential PET-OMat, screening and relaxations of candidate slabs, 3 runs (at most 96 atoms): from 75 s (1 face) to 3.6 min (13 faces) on 16 vCPUs (AMD EPYC), summing to 6.2 min.", "r²SCAN+rVV10 relaxation in a fixed cell, 5 runs (36 atoms, spin-polarised, cell with vacuum, 6 steps): from 2.2 min (25 k-points) to 6.0 min (20 k-points) on 16 vCPUs, summing to 16 min.", "r²SCAN+rVV10 relaxation in a fixed cell (72 atoms, 12 k-points, spin-polarised, cell with vacuum, 8 steps): 17 min on 32 vCPUs (Intel Xeon).", "r²SCAN+rVV10 single point, 7 runs: from 37 s (36 atoms, 49 k-points, cell with vacuum) to 12 min (36 atoms, 42 k-points, spin-polarised, cell with vacuum) on 16 vCPUs (AMD EPYC), summing to 30 min.", "r²SCAN+rVV10 single point (18 atoms, 441 k-points, spin-polarised): 8 s on one H100 GPU.", "r²SCAN+rVV10 single point (18 atoms, 441 k-points): 4.4 min on 4 vCPUs (Intel Xeon 6975P-C).", "Together these used 23 vCPU-hours and 8 s of an H100.", "These runs were for 4 cuts of its faces together."]}}